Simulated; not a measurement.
{"material": "amorphous Al₆₅Si₃₅ oxide", "nominal_atomic_percent": {"Al": 24.3, "O": 62.62, "Si": 13.08}, "how_its_cells_were_made": "The learned potential PET-MAD-S 1.6 cooled 6 melts of about 99 atoms (starting temperature 3600 to 4100 K) at 80 to 91 K/ps, with its pressure corrected to DFT's, to 45% of their starting temperature, and then to 300 K in a few ps. VASP, in r²SCAN+rVV10 without spin, then relaxed each glass's atoms and volume at 0 K. Springs kept the hot anions from pairing. So fast a quench leaves more disorder than a real glass has, and the composition may really crystallise or unmix.", "cell": "Number 3 of 6. One cell's values scatter about the glass's.", "atoms_in_the_cell": {"Al": 24, "O": 62, "Si": 13}, "structure": {"method": "A learned potential's quench, last relaxed in r²SCAN+rVV10 by our DFT code.", "cubic_cell_side_angstrom": 10.453, "positions_angstrom": {"Al": [[6.69, 0.87, 2.13], [3.65, 9.79, 8.96], [10.13, 1.63, 5.89], [1.91, 6.0, 4.73], [4.02, 7.24, 9.62], [9.55, 1.55, 2.63], [5.58, 1.96, 4.77], [0.02, 4.23, 3.79], [2.46, 5.8, 0.86], [7.53, 8.3, 2.73], [3.71, 0.83, 2.34], [2.68, 1.76, 9.63], [6.74, 8.5, 10.28], [5.6, 6.03, 1.11], [8.92, 1.55, 8.41], [0.09, 8.32, 6.71], [2.04, 6.28, 7.68], [9.02, 6.82, 5.04], [0.46, 9.72, 4.45], [2.53, 2.75, 4.83], [1.89, 2.78, 2.0], [1.24, 7.77, 9.84], [1.94, 0.32, 6.98], [6.01, 6.97, 5.29]], "O": [[6.83, 1.06, 8.45], [2.6, 7.09, 3.48], [3.68, 7.19, 7.77], [9.58, 0.09, 9.03], [0.17, 2.97, 2.47], [8.21, 5.34, 5.71], [10.04, 8.32, 4.94], [2.45, 4.26, 1.47], [8.47, 1.15, 6.66], [1.03, 6.87, 1.07], [9.91, 0.59, 1.26], [1.04, 4.91, 7.22], [5.86, 1.07, 0.62], [2.03, 0.43, 8.72], [9.62, 3.19, 5.06], [10.25, 2.51, 7.62], [7.86, 2.3, 2.24], [5.42, 5.85, 9.69], [0.8, 7.64, 8.19], [8.48, 2.53, 9.76], [3.15, 5.36, 5.98], [3.61, 9.55, 2.39], [6.96, 2.97, 4.91], [4.23, 3.05, 5.31], [2.75, 1.57, 0.93], [10.18, 4.49, 9.37], [10.06, 0.8, 4.18], [7.28, 9.3, 7.13], [8.51, 4.48, 3.34], [5.65, 3.24, 9.58], [0.07, 5.91, 4.38], [7.76, 7.65, 9.18], [4.3, 1.07, 9.11], [0.98, 8.99, 2.69], [8.45, 4.62, 0.81], [7.59, 4.73, 8.69], [1.91, 7.43, 6.07], [6.41, 6.9, 6.98], [6.54, 7.53, 1.37], [2.76, 8.62, 9.92], [5.25, 1.36, 3.13], [5.21, 4.4, 7.35], [9.13, 7.68, 2.33], [7.38, 10.01, 2.96], [7.4, 7.43, 4.29], [2.24, 9.6, 4.63], [2.36, 6.15, 9.53], [9.01, 7.41, 6.86], [1.64, 1.78, 5.98], [2.62, 1.84, 3.34], [2.0, 3.19, 9.01], [6.16, 4.57, 1.93], [3.98, 6.66, 0.99], [5.48, 5.37, 4.82], [3.34, 9.61, 7.1], [10.36, 8.76, 0.24], [7.82, 9.75, 0.38], [4.57, 8.01, 5.28], [5.15, 8.76, 9.5], [0.4, 10.11, 6.45], [1.76, 4.18, 4.21], [5.82, 0.73, 5.96]], "Si": [[5.77, 1.63, 9.59], [3.46, 8.11, 6.41], [8.15, 3.99, 4.93], [4.57, 4.62, 5.88], [7.64, 3.98, 2.04], [0.08, 8.01, 1.74], [0.69, 3.76, 8.27], [5.97, 4.62, 8.75], [9.35, 10.11, 0.08], [7.6, 7.75, 7.6], [8.67, 4.11, 9.74], [7.02, 0.39, 6.92], [2.59, 8.7, 3.31]]}}, "density": {"method": "The volume that VASP's r²SCAN+rVV10 gave after the learned potential's quench.", "known_error": "It was 4% from the measured density (root mean square) in 45 oxide glasses and dense films.", "g_per_cm3": 2.91}, "thermal_conductivity": {"method": "Calculated by the harmonic theory of Allen and Feldman, in r²SCAN+rVV10 without spin, by our plane-wave PAW DFT code. That relaxed the cell's atoms again at its volume, to 0.003 eV/Å, and found its force constants by perturbation theory, at 500 eV and Γ. They were interpolated to 4×4×4 wavevectors, with the long-ranged forces of the Born charges. A mode's diffusivity sums its couplings to the others by the heat flux, and we gave that sum's delta function a Gaussian's standard deviation of 1.5 meV, which is four spacings of the lower half of the modes. The modes have Bose–Einstein statistics, and the structure is frozen at every temperature. Anharmonicity, the long free paths of sound waves, any electrons' heat and a film's interfaces are left out.", "known_error": "It usually reads low, and it failed its check on films. For about 55 bulk oxide glasses at room temperature, it gave a median 0.8 of the measured value, and 0.65 to 1.1 for eight in ten. About a quarter of those were measured as diffusivities, which we multiplied by our own heat capacities. For 19 oxide and nitride films the median was 0.8 too, but that range was 0.5 to 1.6, and it predicted the changes between one laboratory's films no better than assuming none. In–Zn and In–Ga–Zn oxides read 0.45 to 0.75, and no oxide of Hf or Zr could be checked. Other temperatures are nearly unchecked, and the cold values can be much lower still, as Si₃N₄'s was at 100 K.", "at_300_k_w_per_m_k": 1.19, "along_x_y_and_z_at_300_k_w_per_m_k": [1.2, 1.24, 1.14], "by_temperature_w_per_m_k": {"100 K": 0.492, "150 K": 0.749, "200 K": 0.943, "250 K": 1.09, "300 K": 1.19, "400 K": 1.33, "500 K": 1.41, "600 K": 1.46}}, "dielectric_response": {"method": "Perturbation theory in r²SCAN+rVV10 by our DFT code, on a shifted 2×2×2 mesh, with the ions' part from the harmonic modes at Γ. One soft mode can dominate that part in a cell.", "known_error": "These weren't themselves checked against measurements. In 356 oxide cells both constants were a median 2% above those of a method in VASP, whose static constant erred by about 25% against measured oxides. That one was 1.6 to 1.8 times too high for five of nine films with much La or Zr, and only 0.4 to 0.6 of the four highest measured constants, those of Nb₂O₅, SrTa₂O₆, LaLuO₃ and a bismuth borate.", "electronic_dielectric_constant": 2.62, "static_dielectric_constant": 6.63, "mean_born_charges_e": {"Al": 2.77, "O": -1.75, "Si": 3.21}}, "run_times": ["r²SCAN+rVV10 relaxation, perturbation theory with a field and Allen–Feldman sums in our DFT code (99 atoms): 341 s on 16 vCPUs (AMD EPYC)."]}